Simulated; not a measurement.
{"formula": "Y2Ir4GaGe3", "space_group": "P-4m2", "property": "Mössbauer parameters", "of": {"nucleus": "193Ir"}, "method": {"name": "r²SCAN", "program": "dft", "known_error": "These runs use's own PAW data, which differ from the ground state's."}, "notes": ["Spin–orbit coupling is left out, which can move the gradients at and beside Ir. In our tests it moved some heavy elements' by next to nothing, and Bi's in Bi₂Se₃ by over half."], "structure": {"cell": {"a": 4.162, "c": 10.229}, "sites": [["Y", "2g", 0, 0.5, 0.25], ["Ir", "1a", 0, 0, 0], ["Ir", "1b", 0.5, 0.5, 0], ["Ir", "2g", 0, 0.5, 0.6342], ["Ga", "1c", 0.5, 0.5, 0.5], ["Ge", "1d", 0, 0, 0.5], ["Ge", "2g", 0, 0.5, 0.8687]], "relaxed_in": "r²SCAN", "starting_structure": "a calculated one from the Alexandria database"}, "values": {"sites": {"Ir1": {"isomer_shift_mm_per_s": -0.49, "quadrupole_splitting_mm_per_s": 1.63, "Vzz_1e21_V_per_m2": 10.6, "asymmetry": 0, "Vzz_axis": "along c"}, "Ir2": {"isomer_shift_mm_per_s": -0.5, "quadrupole_splitting_mm_per_s": 1.56, "Vzz_1e21_V_per_m2": 10.1, "asymmetry": 0, "Vzz_axis": "along c"}, "Ir3": {"isomer_shift_mm_per_s": 0.94, "quadrupole_splitting_mm_per_s": 1.54, "Vzz_1e21_V_per_m2": 9.97, "asymmetry": 0.13, "Vzz_axis": "at right angles to c"}}, "mean_isomer_shift_mm_per_s": 0.22}, "ground_state": {"method": "r²SCAN", "program": "dft", "energy_above_hull_meV_per_atom": 29, "magnetic_order": "none"}, "notes_on_the_results": {"notes": ["The parameters are for atoms at rest. Velocities are for the γ ray of 73 keV. The splitting has the sign of eQVzz, for the ground level's tabulated quadrupole moment Q of +751 mb (Stone, IAEA, INDC(NDS)-0833, 2021). A site's number counts its element's sites in the structure's order.", "By Löwdin's projections in the DFT code, Ir1's d orbitals hold 8.11 electrons, and dxy + dx²−y² − (dxz + dyz)/2 − dz² is −0.19, with z along the axis of Vzz; Ir2's d orbitals hold 8.10 electrons, and dxy + dx²−y² − (dxz + dyz)/2 − dz² is −0.16, with z along the axis of Vzz; Ir3's d orbitals hold 8.18 electrons, and dxy + dx²−y² − (dxz + dyz)/2 − dz² is −0.04, with z along the axis of Vzz. These counts move charge from anions to cations, so they compare only between sites with like neighbours, and to about 0.03 electron. A positive imbalance makes Vzz more positive, but uneven p orbitals, which aren't counted, often outweigh it.", "The isomer shift is against Ir metal, from the density at the nucleus by a straight line that is fitted to the measured shifts of 7 sites. So few sites make the known error itself unsure, and five of them are complex ions, which we calculated in salts of our own choice."]}, "run_times": {"this_property": ["r²SCAN single point with electric field gradients (10 atoms, 2,250 k-points): 97 s on 4 vCPUs (Intel Xeon).", "r²SCAN single point with electric field gradients on a coarser k-mesh as a check (10 atoms, 1,024 k-points): 76 s on 4 vCPUs (Intel Xeon).", "r²SCAN single point (10 atoms, 486 k-points): 29 s on 4 vCPUs (AMD EPYC).", "Together these used 13 vCPU-minutes."]}}